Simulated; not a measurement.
{"material": "R32 Ni₃Se₂(10-11) on P-3m1 PdTe₂(0001)", "family": "joints between two conductors", "design": {"substrate": "PdTe2", "film": "Ni3Se2", "fit": 1}, "method": "One abrupt interface between two stoichiometric slabs in vacuum, at 0 K, with the film strained to the substrate. Indices are on the axes of each space group's standard setting. Each crystal was relaxed beforehand in r²SCAN+rVV10 in VASP. The learned potential PET-MAD ranked its faces and endings, and with D3 chose the arrangement, and but for magnetic metals and some other magnets set the film's thinning and inner displacements and each slab's far face, which DFT holds as they are. r²SCAN+rVV10 in our DFT code (PAW, 480 eV, dipole correction) relaxed up to 6 Å on each side of the interface, and the same atoms of each slab alone, for up to three pairs of endings. The values are those of the pair with the highest work of separation less the cost of its two cuts, which is the potential's less what the bare slabs gain in DFT.", "check_against_measurements": {"summary": "The works were compared with published values for 30 pairs. The 6 pairs of solid elements, whose values rest on estimated surface energies, were 0.27 J/m² off (root mean square), but the 24 of a metal on a carbide, nitride or boride, mostly measured as liquid drops and then raised by 28% (the median by which the solid metals' calculated surface energies exceed their liquids' measured surface tensions), were 1.3 J/m² too high on average, and their differences hardly beat predicting none (1.15 against 1.26 J/m²). The work functions of 41 faces, nearly all of elements, were 0.31 eV off, and 0.11 eV too low on average. Works between other compounds, and the distance, are unchecked. About a fifth of the library was added after this comparison: most of its magnets, ordered alloys and semimetals, every crystal of over 24 atoms, and those with Pr, Nd or a noble gas.", "properties": {"work of separation": {"bar": "missed, with an error in a change of 1.18 J/m², against a bar of 0.45 and 1.44 for predicting no change", "least_change_taken_as_resolved": "1.45 J/m²"}, "contact potential": {"bar": "missed, with an error in a change of 0.41 eV, against a bar of 0.30 and 0.82 for predicting no change", "least_change_taken_as_resolved": "0.45 eV"}}}, "warnings": ["Nothing tests how far the two crystals would react in time, or whether this interface could be grown. Other faces, endings or oxygen contents can give very different values."], "substrate": {"formula": "PdTe2", "space_group": "P-3m1", "lattice_lengths_A": [4.056, 4.056, 5.169], "face": "(0001)", "cells_in_the_ending": 1, "outer_planes_before_relaxing": "Te, Pd at 1.4 Å, Te at 2.7 Å", "on_the_relaxed_bare_face": "each element's outermost atom lies at a depth of 0.0 Å for Te and 1.4 Å for Pd", "bare_work_function_eV": 4.88}, "film": {"formula": "Ni3Se2", "space_group": "R32", "lattice_lengths_A": [5.96, 5.96, 7.173], "face": "(10-11)", "cells_in_the_ending": 1, "outer_planes_before_relaxing": "NiSe, Ni at 1.1 Å, NiSe at 2.1 Å", "on_the_relaxed_bare_face": "each element's outermost atom lies at a depth of 0.0 Å for Se and 0.3 Å for Ni", "note": "The lattice lengths are the unstrained crystal's, and the bare levels the strained film's.", "bare_work_function_eV": 4.65}, "fit": "5 cells of Ni₃Se₂(10-11) on 6 of PdTe₂(0001), with [1-10-1] along [11-20], in 85.5 Å² and 129 atoms; the film is strained by +0.7% and −3.3% in the plane and +1.5% along its normal", "values": {"work_of_separation_J_per_m2": 0.74, "shortest_distance_across_A": 2.55, "contact_potential_eV": -0.24}, "standard_errors": {}, "definitions": {"work_of_separation_J_per_m2": "The energy to part the interface into two relaxed slabs, with the film still strained.", "shortest_distance_across_A": "The shortest distance between an atom of the substrate and one of the film.", "contact_potential_eV": "The film's work function less the substrate's, on the bare faces that join."}, "search": ["the learned potential PET-MAD, with D3's dispersion, relaxed 32 placings, and has a work of separation of 0.84 J/m² for this one", "PdTe₂ ends, before relaxing and in one cell of its face, in Te, Pd at 1.4 Å, Te at 2.7 Å", "Ni₃Se₂ ends, before relaxing and in one cell of its face, in NiSe, Ni at 1.1 Å, NiSe at 2.1 Å", "Ni₃Se₂ is chiral, and the search may have laid it in either hand"], "other_endings": [], "bonding": "shortest distance across 2.55 Å (Ni–Te, the film's atom first); contacts within 1.17 times their covalent radii and 0.7 Å of both atoms' shortest: Ni–Te 5.9 per nm² at 2.55–2.65 Å", "structure": {"cell_A": [[4.056, 0.0, 0.0], [0.0, 21.074, 0.0], [0.0, 0.0, 40.32]], "symbols": "Te Pd Te Te Pd Te Te Pd Te Te Pd Te Te Pd Te Te Pd Te Te Pd Te Te Pd Te Te Pd Te Te Pd Te Te Pd Te Te Pd Te Te Pd Te Te Pd Te Te Pd Te Te Pd Te Te Pd Te Te Pd Te Se Ni Ni Ni Se Se Ni Ni Ni Se Se Ni Ni Ni Se Se Ni Ni Ni Se Se Ni Ni Ni Se Se Ni Ni Ni Se Se Ni Ni Ni Se Se Ni Ni Ni Se Se Ni Ni Ni Se Se Ni Ni Ni Se Se Ni Ni Ni Se Se Ni Ni Ni Se Se Ni Ni Ni Se Se Ni Ni Ni Se Se Ni Ni Ni Se", "substrate_atoms": 54, "positions_from_the_learned_potential_A": [[2.03, 1.17, 6.98], [4.05, 21.07, 8.35], [4.05, 2.34, 9.69], [2.03, 1.17, 12.15], [0.0, 0.0, 13.52], [4.06, 2.34, 14.89], [1.98, 1.21, 17.45], [3.96, 0.01, 18.84], [0.14, 2.38, 20.15], [4.05, 4.68, 6.98], [2.03, 3.51, 8.35], [2.02, 5.85, 9.69], [4.06, 4.68, 12.15], [2.03, 3.51, 13.52], [2.03, 5.85, 14.89], [4.04, 4.73, 17.36], [2.05, 3.6, 18.78], [1.78, 6.03, 20.05], [2.03, 8.2, 6.98], [4.05, 7.02, 8.35], [4.05, 9.37, 9.69], [2.03, 8.2, 12.15], [0.0, 7.02, 13.52], [4.06, 9.37, 14.89], [1.92, 8.17, 17.21], [3.91, 7.12, 18.67], [0.19, 9.58, 19.96], [4.05, 11.71, 6.98], [2.03, 10.54, 8.35], [2.02, 12.88, 9.69], [4.06, 11.71, 12.15], [2.03, 10.54, 13.52], [2.03, 12.88, 14.89], [0.12, 11.71, 17.12], [2.17, 10.54, 18.46], [2.01, 12.79, 19.83], [2.03, 15.22, 6.98], [4.05, 14.05, 8.35], [4.05, 16.39, 9.69], [2.03, 15.22, 12.15], [4.06, 14.05, 13.52], [4.06, 16.39, 14.89], [2.05, 15.28, 17.31], [0.01, 14.0, 18.55], [0.22, 16.05, 20.25], [4.05, 18.73, 6.98], [2.03, 17.56, 8.35], [2.02, 19.9, 9.69], [4.06, 18.73, 12.15], [2.03, 17.56, 13.52], [2.03, 19.9, 14.89], [4.04, 18.73, 17.53], [2.06, 17.47, 18.87], [1.74, 19.77, 20.24], [0.77, 15.55, 33.34], [3.94, 17.65, 33.0], [2.8, 15.6, 32.14], [0.78, 18.88, 31.04], [2.77, 17.7, 31.01], [0.85, 15.73, 28.99], [3.85, 17.82, 28.93], [2.86, 15.7, 27.87], [0.83, 18.88, 26.84], [2.84, 17.76, 26.79], [0.87, 15.76, 24.75], [3.93, 17.88, 24.71], [2.87, 15.78, 23.62], [0.8, 14.8, 22.49], [3.0, 17.87, 22.59], [0.77, 19.77, 33.34], [3.94, 0.8, 33.0], [2.8, 19.81, 32.14], [0.78, 2.02, 31.04], [2.77, 0.84, 31.01], [0.85, 19.94, 28.99], [3.85, 0.96, 28.93], [2.86, 19.91, 27.87], [0.82, 2.01, 26.85], [2.83, 0.9, 26.81], [0.93, 20.0, 24.8], [3.88, 1.0, 24.73], [2.95, 19.97, 23.67], [0.98, 18.97, 22.57], [2.79, 0.95, 22.63], [0.77, 2.91, 33.34], [3.94, 5.01, 33.0], [2.8, 2.96, 32.14], [0.78, 6.24, 31.04], [2.77, 5.05, 31.01], [0.85, 3.08, 28.99], [3.85, 5.18, 28.93], [2.86, 3.05, 27.87], [0.84, 6.24, 26.83], [2.85, 5.12, 26.79], [0.88, 3.1, 24.79], [3.95, 5.19, 24.72], [2.87, 3.07, 23.66], [0.77, 2.02, 22.57], [3.11, 5.08, 22.57], [0.77, 7.13, 33.34], [3.94, 9.22, 33.0], [2.8, 7.17, 32.14], [0.78, 10.45, 31.04], [2.77, 9.27, 31.01], [0.85, 7.3, 28.99], [3.85, 9.39, 28.93], [2.86, 7.27, 27.87], [0.82, 10.46, 26.79], [2.83, 9.34, 26.77], [0.95, 7.31, 24.73], [3.86, 9.4, 24.66], [3.0, 7.24, 23.59], [1.07, 6.13, 22.53], [2.74, 9.31, 22.6], [0.77, 11.34, 33.34], [3.94, 13.44, 33.0], [2.8, 11.39, 32.14], [0.78, 14.67, 31.04], [2.77, 13.48, 31.01], [0.85, 11.51, 28.99], [3.85, 13.61, 28.93], [2.86, 11.48, 27.87], [0.82, 14.66, 26.82], [2.83, 13.54, 26.77], [0.81, 11.52, 24.66], [3.86, 13.65, 24.66], [2.81, 11.49, 23.52], [0.72, 10.32, 22.4], [2.84, 13.65, 22.56]], "relaxed_positions_A": [[2.03, 1.17, 6.98], [4.05, 21.07, 8.35], [4.05, 2.34, 9.69], [2.03, 1.17, 12.15], [0.0, 0.0, 13.52], [4.06, 2.34, 14.89], [1.99, 1.22, 17.42], [3.94, 0.02, 18.81], [0.16, 2.41, 20.14], [4.05, 4.68, 6.98], [2.03, 3.51, 8.35], [2.02, 5.85, 9.69], [4.06, 4.68, 12.15], [2.03, 3.51, 13.52], [2.03, 5.85, 14.89], [4.03, 4.73, 17.34], [2.06, 3.6, 18.75], [1.78, 6.05, 20.05], [2.03, 8.2, 6.98], [4.05, 7.02, 8.35], [4.05, 9.37, 9.69], [2.03, 8.2, 12.15], [0.0, 7.02, 13.52], [4.06, 9.37, 14.89], [1.94, 8.19, 17.2], [3.91, 7.13, 18.64], [0.2, 9.59, 19.97], [4.05, 11.71, 6.98], [2.03, 10.54, 8.35], [2.02, 12.88, 9.69], [4.06, 11.71, 12.15], [2.03, 10.54, 13.52], [2.03, 12.88, 14.89], [0.12, 11.73, 17.1], [2.17, 10.56, 18.45], [2.02, 12.81, 19.78], [2.03, 15.22, 6.98], [4.05, 14.05, 8.35], [4.05, 16.39, 9.69], [2.03, 15.22, 12.15], [4.06, 14.05, 13.52], [4.06, 16.39, 14.89], [2.06, 15.32, 17.3], [0.02, 14.02, 18.52], [0.25, 16.06, 20.26], [4.05, 18.73, 6.98], [2.03, 17.56, 8.35], [2.02, 19.9, 9.69], [4.06, 18.73, 12.15], [2.03, 17.56, 13.52], [2.03, 19.9, 14.89], [3.99, 18.75, 17.49], [2.04, 17.5, 18.85], [1.72, 19.81, 20.23], [0.76, 15.51, 33.35], [3.93, 17.61, 33.0], [2.79, 15.56, 32.15], [0.77, 18.84, 31.05], [2.76, 17.65, 31.02], [0.84, 15.69, 29.0], [3.84, 17.78, 28.94], [2.85, 15.66, 27.88], [0.82, 18.85, 26.85], [2.83, 17.73, 26.8], [0.88, 15.75, 24.77], [3.92, 17.86, 24.72], [2.89, 15.77, 23.64], [0.82, 14.81, 22.5], [2.99, 17.86, 22.59], [0.76, 19.73, 33.35], [3.93, 0.75, 33.0], [2.79, 19.77, 32.15], [0.77, 1.98, 31.05], [2.76, 0.8, 31.02], [0.84, 19.9, 29.0], [3.84, 0.92, 28.94], [2.85, 19.87, 27.88], [0.81, 1.98, 26.86], [2.82, 0.87, 26.82], [0.92, 19.97, 24.8], [3.88, 0.97, 24.73], [2.94, 19.95, 23.68], [0.96, 18.98, 22.57], [2.81, 0.93, 22.63], [0.76, 2.87, 33.35], [3.93, 4.97, 33.0], [2.79, 2.91, 32.15], [0.77, 6.19, 31.05], [2.76, 5.01, 31.02], [0.84, 3.04, 29.0], [3.84, 5.13, 28.94], [2.85, 3.01, 27.88], [0.82, 6.21, 26.85], [2.84, 5.09, 26.81], [0.89, 3.07, 24.8], [3.95, 5.17, 24.74], [2.89, 3.04, 23.67], [0.79, 2.02, 22.58], [3.1, 5.07, 22.59], [0.76, 7.08, 33.35], [3.93, 9.18, 33.0], [2.79, 7.13, 32.15], [0.77, 10.41, 31.05], [2.76, 9.22, 31.02], [0.84, 7.26, 29.0], [3.84, 9.35, 28.94], [2.85, 7.23, 27.88], [0.81, 10.43, 26.8], [2.83, 9.31, 26.79], [0.95, 7.28, 24.75], [3.87, 9.38, 24.67], [2.99, 7.22, 23.62], [1.06, 6.14, 22.56], [2.74, 9.3, 22.62], [0.76, 11.3, 33.35], [3.93, 13.4, 33.0], [2.79, 11.34, 32.15], [0.77, 14.62, 31.05], [2.76, 13.44, 31.02], [0.84, 11.47, 29.0], [3.84, 13.56, 28.94], [2.85, 11.44, 27.88], [0.81, 14.63, 26.84], [2.82, 13.51, 26.79], [0.81, 11.51, 24.68], [3.86, 13.64, 24.68], [2.82, 11.5, 23.54], [0.72, 10.35, 22.46], [2.86, 13.65, 22.57]], "largest_force_eV_per_A": 0.013}, "run_times": ["structure search with the learned potential PET-MAD and D3 (129 atoms): 125 s on 16 vCPUs (AMD EPYC).", "r²SCAN+rVV10 relaxation of a slab in our DFT code, 3 runs (54 to 129 atoms): 45 to 551 s each on 16 vCPUs (AMD EPYC).", "r²SCAN+rVV10 single point of a slab in our DFT code, 3 runs (54 to 129 atoms): 72 to 272 s each on 16 vCPUs (AMD EPYC, Intel Xeon)."]}